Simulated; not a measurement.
{"formula": "CeRuSi3", "space_group": "I4mm", "property": "magnetic moments under pressure", "method": {"name": "r²SCAN, from cells of slightly less and more volume with the shape and atoms relaxed, at 0 K", "program": "dft", "known_error": "In our tests of r²SCAN on three strongly magnetic metals, the net moment's fall with pressure was within 12% of the measured one in two of them, but three times too small in YFe₂, and in 29 crystals whose d ln m/d ln V was 1 or more, another meta-GGA found no magnetic order in half, and typically differed by a factor of two in the rest."}, "notes": ["The remaining notes are on the crystal's structure and ground state.", "r²SCAN leaves the 4f electron of trivalent Ce at the Fermi level, which can make an insulator a metal. A partly filled 4f shell has several states in r²SCAN, and a calculation can end in one that is up to 0.1 eV per atom above the lowest.", "r²SCAN can give a metal moments that are too large, or that the real one lacks, and can choose the wrong order."], "caution": "Some of these results are doubtful; see the notes after them.", "values": {"log_moment_slope_with_log_volume": null, "hydrostatic_bulk_modulus_GPa": 114}, "structure": {"cell": {"a": 4.193, "c": 9.95}, "sites": [["Ce", "2a", 0, 0, 0], ["Ru", "2a", 0, 0, 0.34], ["Si", "2a", 0, 0, 0.5752], ["Si", "4b", 0, 0.5, 0.2328]], "relaxed_in": "r²SCAN", "starting_structure": "a calculated one from the Materials Project"}, "ground_state": {"method": "r²SCAN", "program": "dft", "energy_above_hull_meV_per_atom": 0, "magnetic_order": "antiferromagnetic", "kind_of_order_is_decided_in_this_method": false}, "notes_on_the_results": {"notes": ["With 2% less and more volume (steps of 0.02 in ln V), and the shape and atoms relaxed, in the same magnetic order, the pressure changes by +2.30 and −2.26 GPa, which is a bulk modulus of 114 GPa. Each 1% of volume changes a by 0.37% and c by 0.26%.", "The integral of the spin density's size, which is 0.17 μB per atom, changes by −10.42% when squeezed and by +4.73% when stretched. Those make no single slope, as where the spin state changes. The squeezed side alone gives a d ln m/d ln V of 5.21 and the stretched side 2.36, and neither counts as a result.", "Its elastic constants didn't settle whether the structure is mechanically stable, and these results are for it with its symmetry kept.", "The remaining notes are on the crystal's structure and ground state.", "The magnetic order is undecided, since the lowest states are too close to rank with confidence."]}, "run_times": {"this_property": ["r²SCAN relaxation in a fixed cell, 4 runs (20 atoms, 288 k-points, spin-polarised): from 7.9 min (3 steps) to 17 min (5 steps) on 16 vCPUs (AMD EPYC), summing to 50 min.", "r²SCAN relaxation in a fixed cell, 4 runs (20 atoms, 288 k-points, spin-polarised, 5 steps): 15 to 20 min each on 32 vCPUs (AMD EPYC), summing to 74 min.", "r²SCAN relaxation in a fixed cell, with its SCF unconverged, 4 runs (20 atoms, 288 k-points, spin-polarised): 8.3 to 9.3 min each on 16 vCPUs (AMD EPYC), summing to 35 min.", "Together these used 62 vCPU-hours."]}}